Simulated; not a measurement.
{"series": "X• + H₂ → X–H + H (X is the site's own atom), at the dangling bond that H114 leaves in a stack of HfO₂/SiO₂ on Si(001), and in stacks of the same bonding, by the high-κ layer's share of Zr", "what_changes": "the high-κ layer's share of Zr", "about": "These values are gathered from the members' own records, and the series may have further members that aren't given here. A pair of members is compared in the methods that have both. The methods disagree on it if two put it in opposite orders, each by more than any stated margin, and it's otherwise too close to tell if one is within that margin. Signs are counted likewise. A percentage is null where the mean size is within the margin. Agreement between methods doesn't show that they're right.", "quantities": [{"quantity": "the barrier from the start, in eV", "methods_and_checks": ["Plane-wave PAW DFT, with waves that fade out about a cutoff of 510 eV and end at 561, the one k-point (¼, ¼, ¼) and 0.01 eV of Gaussian smearing. A learned potential proposed each route, and r²SCAN and HSE06 each relaxed its ends and its elastic band, unless a member's note says otherwise. The other hybrids are single points on HSE06's path, and the other functionals on r²SCAN's. Each member has its own lowest route, so the partner atoms can differ, as well as what the series changes. A route has a start and an end. Each is this route's own local minimum, with the reactants or the products side by side, and their lowest form can lie well under it. A site alone was relaxed once from the clean stack's structure, with no search for lower forms. Against 10 measured activation energies of H₂'s reaction with dangling bonds and of the H's loss, with zero-point terms, HSE06 was 0.35 eV off on average (16% of their size). That missed our marks, but beat predicting no change between like cases. The others' mean misses were: HISS 0.36 eV (17%), r²SCAN 0.39 eV (18%). At the Si and Ge of a channel, its barriers counted from H₂ in the gas were on average 0.33 eV too low (21%), and its energies to free an H atom 0.48 eV too high (18%). Some of the measured barriers count from H₂ dissolved in the oxide, which could move that first error by 0.1 eV (6%) either way. Those are all in Si, SiGe, SiC or SiO₂, and no other material's, passivant's or step's energy was checked."], "members": [{"member": "0%: a dangling bond on Si, backed by two Si and one O, with Si", "note": "In HSE06 and r²SCAN the H that is given off ends bonded to Hf266, and not as a free atom.", "HSE06": 1.02, "HISS": 1.01, "LC-ωPBE": 1.0, "r²SCAN": 1.01, "r²SCAN+rVV10": 1.02, "RPBE": 1.07}, {"member": "48%: a dangling bond on Si, backed by two Si and one O, with Si", "note": "In HSE06 and r²SCAN the H that is given off ends bonded to Si1, and not as a free atom.", "HSE06": 1.03, "HISS": 0.99, "LC-ωPBE": 0.94, "r²SCAN": 1.08, "r²SCAN+rVV10": 1.08, "RPBE": 1.14}], "agreement": {"margin": 0.05, "all methods": {"on_each_member's_sign": {"agree": 2, "disagree": 0}, "on_each_pair's_order": {"agree": 0, "disagree": 1}}, "HISS against HSE06": {"on_each_member's_sign": {"agree": 2, "disagree": 0}, "on_each_pair's_order": {"agree": 0, "disagree": 0, "too_close_to_tell": 1}, "mean_difference": -0.025, "mean_absolute_difference_as_percent_of_the_mean_size": 2.4, "mean_absolute_difference_in_changes_between_members_as_percent_of_their_mean_size": null}, "LC-ωPBE against HSE06": {"on_each_member's_sign": {"agree": 2, "disagree": 0}, "on_each_pair's_order": {"agree": 0, "disagree": 0, "too_close_to_tell": 1}, "mean_difference": -0.055, "mean_absolute_difference_as_percent_of_the_mean_size": 5.4, "mean_absolute_difference_in_changes_between_members_as_percent_of_their_mean_size": null}, "r²SCAN against HSE06": {"on_each_member's_sign": {"agree": 2, "disagree": 0}, "on_each_pair's_order": {"agree": 0, "disagree": 0, "too_close_to_tell": 1}, "mean_difference": 0.02, "mean_absolute_difference_as_percent_of_the_mean_size": 2.9, "mean_absolute_difference_in_changes_between_members_as_percent_of_their_mean_size": null}, "r²SCAN+rVV10 against HSE06": {"on_each_member's_sign": {"agree": 2, "disagree": 0}, "on_each_pair's_order": {"agree": 0, "disagree": 0, "too_close_to_tell": 1}, "mean_difference": 0.025, "mean_absolute_difference_as_percent_of_the_mean_size": 2.4, "mean_absolute_difference_in_changes_between_members_as_percent_of_their_mean_size": null}, "RPBE against HSE06": {"on_each_member's_sign": {"agree": 2, "disagree": 0}, "on_each_pair's_order": {"agree": 0, "disagree": 0, "too_close_to_tell": 1}, "mean_difference": 0.08, "mean_absolute_difference_as_percent_of_the_mean_size": 7.8, "mean_absolute_difference_in_changes_between_members_as_percent_of_their_mean_size": null}}}, {"quantity": "the top's height over the separated reactants, with the site neutral, any molecule in the gas and any carrier at the band edge of the material that each member names, in eV", "methods_and_checks": ["Plane-wave PAW DFT, with waves that fade out about a cutoff of 510 eV and end at 561, the one k-point (¼, ¼, ¼) and 0.01 eV of Gaussian smearing. A learned potential proposed each route, and r²SCAN and HSE06 each relaxed its ends and its elastic band, unless a member's note says otherwise. The other hybrids are single points on HSE06's path, and the other functionals on r²SCAN's. Each member has its own lowest route, so the partner atoms can differ, as well as what the series changes. A route has a start and an end. Each is this route's own local minimum, with the reactants or the products side by side, and their lowest form can lie well under it. A site alone was relaxed once from the clean stack's structure, with no search for lower forms. Against 10 measured activation energies of H₂'s reaction with dangling bonds and of the H's loss, with zero-point terms, HSE06 was 0.35 eV off on average (16% of their size). That missed our marks, but beat predicting no change between like cases. The others' mean misses were: HISS 0.36 eV (17%), r²SCAN 0.39 eV (18%). At the Si and Ge of a channel, its barriers counted from H₂ in the gas were on average 0.33 eV too low (21%), and its energies to free an H atom 0.48 eV too high (18%). Some of the measured barriers count from H₂ dissolved in the oxide, which could move that first error by 0.1 eV (6%) either way. Those are all in Si, SiGe, SiC or SiO₂, and no other material's, passivant's or step's energy was checked."], "members": [{"member": "0%: a dangling bond on Si, backed by two Si and one O, with Si", "note": "In HSE06 and r²SCAN the H that is given off ends bonded to Hf266, and not as a free atom.", "HSE06": 0.91, "HISS": 0.86, "LC-ωPBE": 0.89, "r²SCAN": 0.84, "r²SCAN+rVV10": 0.74, "RPBE": 1.14}, {"member": "48%: a dangling bond on Si, backed by two Si and one O, with Si", "note": "In HSE06 and r²SCAN the H that is given off ends bonded to Si1, and not as a free atom.", "HSE06": 0.93, "HISS": 0.85, "LC-ωPBE": 0.84, "r²SCAN": 0.91, "r²SCAN+rVV10": 0.8, "RPBE": 1.22}], "agreement": {"margin": 0.05, "all methods": {"on_each_member's_sign": {"agree": 2, "disagree": 0}, "on_each_pair's_order": {"agree": 0, "disagree": 0, "too_close_to_tell": 1}}, "HISS against HSE06": {"on_each_member's_sign": {"agree": 2, "disagree": 0}, "on_each_pair's_order": {"agree": 0, "disagree": 0, "too_close_to_tell": 1}, "mean_difference": -0.065, "mean_absolute_difference_as_percent_of_the_mean_size": 7.1, "mean_absolute_difference_in_changes_between_members_as_percent_of_their_mean_size": null}, "LC-ωPBE against HSE06": {"on_each_member's_sign": {"agree": 2, "disagree": 0}, "on_each_pair's_order": {"agree": 0, "disagree": 0, "too_close_to_tell": 1}, "mean_difference": -0.055, "mean_absolute_difference_as_percent_of_the_mean_size": 6.0, "mean_absolute_difference_in_changes_between_members_as_percent_of_their_mean_size": null}, "r²SCAN against HSE06": {"on_each_member's_sign": {"agree": 2, "disagree": 0}, "on_each_pair's_order": {"agree": 0, "disagree": 0, "too_close_to_tell": 1}, "mean_difference": -0.045, "mean_absolute_difference_as_percent_of_the_mean_size": 4.9, "mean_absolute_difference_in_changes_between_members_as_percent_of_their_mean_size": null}, "r²SCAN+rVV10 against HSE06": {"on_each_member's_sign": {"agree": 2, "disagree": 0}, "on_each_pair's_order": {"agree": 0, "disagree": 0, "too_close_to_tell": 1}, "mean_difference": -0.15, "mean_absolute_difference_as_percent_of_the_mean_size": 16.3, "mean_absolute_difference_in_changes_between_members_as_percent_of_their_mean_size": null}, "RPBE against HSE06": {"on_each_member's_sign": {"agree": 2, "disagree": 0}, "on_each_pair's_order": {"agree": 0, "disagree": 0, "too_close_to_tell": 1}, "mean_difference": 0.26, "mean_absolute_difference_as_percent_of_the_mean_size": 28.3, "mean_absolute_difference_in_changes_between_members_as_percent_of_their_mean_size": null}}}, {"quantity": "the reaction energy between the separated reactants and products, in eV", "methods_and_checks": ["Plane-wave PAW DFT, with waves that fade out about a cutoff of 510 eV and end at 561, the one k-point (¼, ¼, ¼) and 0.01 eV of Gaussian smearing. A learned potential proposed each route, and r²SCAN and HSE06 each relaxed its ends and its elastic band, unless a member's note says otherwise. The other hybrids are single points on HSE06's path, and the other functionals on r²SCAN's. Each member has its own lowest route, so the partner atoms can differ, as well as what the series changes. A route has a start and an end. Each is this route's own local minimum, with the reactants or the products side by side, and their lowest form can lie well under it. A site alone was relaxed once from the clean stack's structure, with no search for lower forms. Against 10 measured activation energies of H₂'s reaction with dangling bonds and of the H's loss, with zero-point terms, HSE06 was 0.35 eV off on average (16% of their size). That missed our marks, but beat predicting no change between like cases. The others' mean misses were: HISS 0.36 eV (17%), r²SCAN 0.39 eV (18%). At the Si and Ge of a channel, its barriers counted from H₂ in the gas were on average 0.33 eV too low (21%), and its energies to free an H atom 0.48 eV too high (18%). Some of the measured barriers count from H₂ dissolved in the oxide, which could move that first error by 0.1 eV (6%) either way. Those are all in Si, SiGe, SiC or SiO₂, and no other material's, passivant's or step's energy was checked."], "members": [{"member": "0%: a dangling bond on Si, backed by two Si and one O, with Si", "note": "In HSE06 and r²SCAN the H that is given off ends bonded to Hf266, and not as a free atom.", "HSE06": 0.89, "HISS": 0.82, "LC-ωPBE": 0.79, "r²SCAN": 1.02, "r²SCAN+rVV10": 1.0, "RPBE": 1.09}, {"member": "48%: a dangling bond on Si, backed by two Si and one O, with Si", "note": "In HSE06 and r²SCAN the H that is given off ends bonded to Si1, and not as a free atom.", "HSE06": 0.89, "HISS": 0.82, "LC-ωPBE": 0.79, "r²SCAN": 1.02, "r²SCAN+rVV10": 0.99, "RPBE": 1.09}], "agreement": {"margin": 0.05, "all methods": {"on_each_member's_sign": {"agree": 2, "disagree": 0}, "on_each_pair's_order": {"agree": 0, "disagree": 0, "too_close_to_tell": 1}}, "HISS against HSE06": {"on_each_member's_sign": {"agree": 2, "disagree": 0}, "on_each_pair's_order": {"agree": 0, "disagree": 0, "too_close_to_tell": 1}, "mean_difference": -0.07, "mean_absolute_difference_as_percent_of_the_mean_size": 7.9, "mean_absolute_difference_in_changes_between_members_as_percent_of_their_mean_size": null}, "LC-ωPBE against HSE06": {"on_each_member's_sign": {"agree": 2, "disagree": 0}, "on_each_pair's_order": {"agree": 0, "disagree": 0, "too_close_to_tell": 1}, "mean_difference": -0.1, "mean_absolute_difference_as_percent_of_the_mean_size": 11.2, "mean_absolute_difference_in_changes_between_members_as_percent_of_their_mean_size": null}, "r²SCAN against HSE06": {"on_each_member's_sign": {"agree": 2, "disagree": 0}, "on_each_pair's_order": {"agree": 0, "disagree": 0, "too_close_to_tell": 1}, "mean_difference": 0.13, "mean_absolute_difference_as_percent_of_the_mean_size": 14.6, "mean_absolute_difference_in_changes_between_members_as_percent_of_their_mean_size": null}, "r²SCAN+rVV10 against HSE06": {"on_each_member's_sign": {"agree": 2, "disagree": 0}, "on_each_pair's_order": {"agree": 0, "disagree": 0, "too_close_to_tell": 1}, "mean_difference": 0.105, "mean_absolute_difference_as_percent_of_the_mean_size": 11.8, "mean_absolute_difference_in_changes_between_members_as_percent_of_their_mean_size": null}, "RPBE against HSE06": {"on_each_member's_sign": {"agree": 2, "disagree": 0}, "on_each_pair's_order": {"agree": 0, "disagree": 0, "too_close_to_tell": 1}, "mean_difference": 0.2, "mean_absolute_difference_as_percent_of_the_mean_size": 22.5, "mean_absolute_difference_in_changes_between_members_as_percent_of_their_mean_size": null}}}]}